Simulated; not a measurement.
{"formula": "Li4TiTcO6", "space_group": "C2", "property": "refractive index and optical absorption", "method": {"name": "r²SCAN by independent particles, moved to HSE06's gap, without excitons, local fields, phonons or spin–orbit coupling", "program": "dft", "known_error": "We have no test on magnets, and in our tests on 54 other crystals with direct gaps over 1.2 eV, it missed the refractive index measured below the gap by 3% on average."}, "notes": ["In a magnet one shift for all transitions is crude, and those within an ion's own shell, which colour many such crystals, are missing.", "The onsets share the error of HSE06's gap. In our one test on a magnet of a 4d or 5d metal HSE06's gap was about 2 eV wider than the measured one, and in 44 magnetic insulators of 3d metals it missed by 0.7 eV on average.", "The remaining notes are on the crystal's structure and ground state.", "r²SCAN can choose the wrong magnetic order, or give one to a crystal that really has none."], "caution": "The crystal's structure or ground state is in some doubt; see the notes after the results.", "structure": {"cell": {"a": 5.096, "b": 8.808, "c": 5.1, "beta": 109.64}, "sites": [["Li", "2a", 0, 0, 0], ["Li", "2a", 0, 0.3178, 0], ["Li", "2a", 0, 0.6565, 0], ["Li", "2b", 0, 0.1583, 0.5], ["Ti", "2b", 0, 0.4906, 0.5], ["Tc", "2b", 0, 0.8254, 0.5], ["O", "4c", 0.2276, 0.6551, 0.7343], ["O", "4c", 0.242, 0.4854, 0.27], ["O", "4c", 0.2473, 0.3357, 0.7312]], "relaxed_in": "r²SCAN", "starting_structure": "a calculated one from the Open Quantum Materials Database"}, "values": {"refractive_index_at_long_wavelengths": 2.11, "electronic_permittivity": 4.46, "refractive_index_at_589_nm": 2.18, "refractive_index_at_589_nm_by_polarisation": {"perpendicular to the ab plane": 2.07, "along b": 2.23, "along a": 2.24}, "birefringence_at_long_wavelengths": 0.146, "birefringence_at_589_nm": 0.168, "abbe_number": 20, "onset_of_direct_absorption_at_1_per_μm_eV": 3.27, "onset_above_band_gap_eV": 0.16, "onset_of_direct_absorption_at_10_per_μm_eV": 3.84, "direct_absorption_at_589_nm_per_μm": 0, "efficiency_of_an_ideal_solar_cell_0.5_μm_thick_by_direct_absorption_percent": 2.4}, "ground_state": {"method": "r²SCAN", "program": "dft", "energy_above_hull_meV_per_atom": 18, "magnetic_order": "antiferromagnetic"}, "notes_on_the_results": {"notes": ["Every transition is moved up by 1.33 eV, which makes the least direct gap 3.11 eV, as in HSE06. That is also its band gap.", "The transition across r²SCAN's least direct gap is forbidden or nearly so: its Kane energy 2|p|²/m is under 0.01 eV. The first transition at that point whose mean Kane energy is 1 eV or more lies 2.57 eV higher.", "The polarisations' onsets lie close together: their spread, from where one reaches 1 per μm to where all do, is 0.05 eV.", "Up to 10 eV, the mean ε₂, smoothed by 0.1 eV, has peaks of 2.6 at 4.0 eV, 6.2 at 6.0 eV and 9.6 at 8.7 eV.", "Sunlight (AM1.5G) offers 1.3 mA/cm² above the band gap of 3.11 eV, of which a film 500 nm thick on a mirror, with no reflection at its front, absorbs 0.9. With only the radiative loss of a perfect absorber with that gap, a film's efficiency would be 2.4%.", "The remaining notes are on the crystal's structure and ground state.", "Without a U, the gap in r²SCAN of a compound with moments on an open d shell can be several times too narrow."]}, "run_times": {"this_property": ["HSE06 single point with band energies (24 atoms, 32 k-points, bands at 4 k-points, spin-polarised): 74 s on 16 vCPUs (Intel Xeon).", "r²SCAN single point with independent-particle optics (24 atoms, 225 k-points, 151 bands, k·p interpolation between the k-points, spin-polarised): 74 s on 16 vCPUs (AMD EPYC).", "r²SCAN single point with independent-particle optics (24 atoms, 225 k-points, 1 k-point for the optics, 51 empty bands, spin-polarised): 58 s on 16 vCPUs (Intel Xeon).", "Together these used 55 vCPU-minutes."]}}